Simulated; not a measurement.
{"formula": "ZrTe", "space_group": "P6_3/mmc", "property": "relaxed structure and formation energy", "method": {"name": "r²SCAN", "program": "dft", "known_error": "On compounds other than oxides and halides in our tests, it missed measured formation enthalpies by 0.06 eV per atom and volumes by 1.6% on average. Its competing phases and elements may have used any of our builds. Put on one zero, their energies agreed within 0.13 meV per atom in nine of ten, but about one magnetic run in fifty ended in another state."}, "notes": ["A learned potential took the relaxation's first steps, and DFT finished it. No distortion of lower symmetry was looked for, except any that an order of spins or orbitals brings, so the crystal may be unstable against one.", "The values with spin–orbit coupling rest on a further run, with no atom moved. All the others leave it out.", "The hull is built from a list of measured and predicted phases of these elements, in the same method. Most of those were relaxed by a learned potential and then loosely by DFT, which in a few left the potential's cell as it was.", "In our tests the cohesive energies of 22 transition metals missed by 0.4 eV per atom on average, and a compound carries its elements' errors in proportion.", "The states at the Fermi level are averaged over about 0.1 eV.", "The formation energy is relative to ω-Zr (lower in r²SCAN than its usual form) and trigonal Te.", "A real form can lie above another if it is made at high pressure or temperature. DFT can also misrank two forms, as r²SCAN puts rutile above anatase, and hcp Co above bcc."], "structure": {"cell": {"a": 3.759, "c": 7.882}, "sites": [["Zr", "2a", 0, 0, 0], ["Te", "2c", "1/3", "2/3", 0.25]], "relaxed_in": "r²SCAN", "before_relaxation": {"source": "a calculated one from the Alexandria database", "space_group": "P6_3/mmc", "cell": {"a": 3.76, "c": 7.913}, "sites": [["Zr", "2a", 0, 0, 0], ["Te", "2c", "1/3", "2/3", 0.25]]}}, "values": {"formation_energy_eV_per_atom": -0.957, "energy_above_hull_meV_per_atom": 82, "cohesive_energy_eV_per_atom": 4.94, "band_gap_eV": 0.0, "states_at_fermi_level_per_eV_per_atom": 0.38, "unenhanced_sommerfeld_coefficient_mJ_per_K2_per_mol_of_atoms": 0.89, "density_g_per_cm3": 7.53, "volume_Å3_per_atom": 24.11, "magnetic_order": "none", "formation_energy_with_spin_orbit_eV_per_atom": -0.948, "band_gap_with_spin_orbit_eV": 0.0, "states_at_fermi_level_with_spin_orbit_per_eV_per_atom": 0.37, "dimensions_of_bonding": 3, "is_polar": false, "nearest_neighbours_Å": {"Zr–Te": 2.93}, "neighbours": {"Zr": "6 Te at 2.93 Å and 6 Zr at 3.76 Å [ZrTe₆ octahedron, angles 80 to 100°]", "Te": "6 Zr at 2.93 Å"}, "lowest_mixture_of_other_formulas": [{"formula": "Zr5Te4", "space_group": "I4/m", "share_of_atoms": 0.562, "formation_energy_eV_per_atom": -0.961, "structure_is_from": "the Materials Project"}, {"formula": "Zr3Te4", "space_group": "P6_3/m", "share_of_atoms": 0.438, "formation_energy_eV_per_atom": -1.082, "structure_is_by_analogy": true}], "energy_above_that_mixture_meV_per_atom": 57}, "measured": ["Measured: volume 22.75 Å³/atom (diffraction).", "Measured: volume 22.49 Å³/atom (diffraction)."], "notes_on_the_results": {"notes": ["Through its 6 Te, Zr shares faces with 2 Zr, edges with 6 Zr, and corners with 12 Zr (Zr–Te–Zr 137°).", "The crystal lies 82 meV per atom above another structure of this formula, a measured one (COD 1541211) in space group P-6m2. That structure has a formation energy of −1.039 eV per atom and 24.3 Å³ per atom, and is listed with 2 atoms in its primitive cell. On its own mesh of k-points, that structure's gap is zero in r²SCAN.", "The relaxed crystal is itself among the listed phases, one from the Materials Project, and the Materials Project or the COD lists a sample in its space group.", "No lower state came from starting with parallel spins."]}, "run_times": {"relaxation_and_ground_state": ["The learned potential PET-MAD, first guess at the structure, which DFT may not use (4 atoms): 10 s on 4 vCPUs (Intel Xeon).", "r²SCAN single point, 4 runs (4 atoms): from 4 s (500 k-points, light settings) to 8 s (500 k-points, spin-polarised, light settings) on 4 vCPUs (AMD EPYC), summing to 24 s.", "r²SCAN relaxation (4 atoms, 500 k-points, 3 steps): 9 s on 4 vCPUs (AMD EPYC).", "r²SCAN relaxation (4 atoms, 2,700 k-points, 5 steps): 10 s on 16 vCPUs (AMD EPYC).", "r²SCAN single point with band energies (4 atoms, 605 k-points, bands at 196 k-points): 12 s on 4 vCPUs (AMD EPYC).", "r²SCAN single point with density of states (4 atoms, 1,800 k-points): 14 s on 4 vCPUs (AMD EPYC).", "r²SCAN+SOC single point with density of states (4 atoms, 1,800 k-points): 16 s on 16 vCPUs (AMD EPYC).", "Together these used 12 vCPU-minutes."]}}